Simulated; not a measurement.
{"formula": "La4IrTe2Se", "space_group": "P2/m", "property": "Mössbauer parameters", "of": {"nucleus": "193Ir"}, "method": {"name": "r²SCAN+rVV10", "program": "dft", "known_error": "These runs use's own PAW data, which differ from the ground state's."}, "notes": ["Spin–orbit coupling is left out, which can move the gradients at and beside Ir and Te. In our tests it moved some heavy elements' by next to nothing, and Bi's in Bi₂Se₃ by over half."], "structure": {"cell": {"a": 7.733, "b": 4.303, "c": 7.883, "beta": 109.33}, "sites": [["La", "2m", 0.2522, 0, 0.7715], ["La", "2n", 0.2149, 0.5, 0.2063], ["Ir", "1a", 0, 0, 0], ["Te", "1f", 0, 0.5, 0.5], ["Te", "1g", 0.5, 0, 0.5], ["Se", "1e", 0.5, 0.5, 0]], "relaxed_in": "r²SCAN+rVV10", "starting_structure": "a calculated one from the Alexandria database"}, "values": {"sites": {"Ir": {"isomer_shift_mm_per_s": 3.49, "quadrupole_splitting_mm_per_s": -6.82, "Vzz_1e21_V_per_m2": -43.9, "asymmetry": 0.21, "Vzz_axis": "towards a neighbouring La"}}}, "ground_state": {"method": "r²SCAN+rVV10", "program": "dft", "energy_above_hull_meV_per_atom": 11, "magnetic_order": "none"}, "notes_on_the_results": {"notes": ["The parameters are for atoms at rest. Velocities are for the γ ray of 73 keV. The splitting has the sign of eQVzz, for the ground level's tabulated quadrupole moment Q of +751 mb (Stone, IAEA, INDC(NDS)-0833, 2021).", "By Löwdin's projections in the DFT code, Ir's d orbitals hold 8.09 electrons, and dxy + dx²−y² − (dxz + dyz)/2 − dz² is +0.04, with z along the axis of Vzz. These counts move charge from anions to cations, so they compare only between sites with like neighbours, and to about 0.03 electron. A positive imbalance makes Vzz more positive, but uneven p orbitals, which aren't counted, often outweigh it.", "The isomer shift is against Ir metal, from the density at the nucleus by a straight line that is fitted to the measured shifts of 7 sites. So few sites make the known error itself unsure, and five of them are complex ions, which we calculated in salts of our own choice."]}, "run_times": {"this_property": ["r²SCAN+rVV10 single point with electric field gradients (8 atoms, 1,620 k-points): 50 s on 16 vCPUs (Intel Xeon).", "r²SCAN+rVV10 single point with electric field gradients on a coarser k-mesh as a check (8 atoms, 784 k-points): 2.9 min on 4 vCPUs (Intel Xeon).", "r²SCAN+rVV10 single point (8 atoms, 384 k-points): 22 s on 16 vCPUs (AMD EPYC).", "Together these used 31 vCPU-minutes."]}}